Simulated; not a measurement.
{"formula": "Sc2IrZn", "space_group": "P4/mmm", "property": "relaxed structure and formation energy", "method": {"name": "r²SCAN", "program": "dft", "known_error": "On alloys and other crystals with few anions or none in our tests, it missed measured formation enthalpies by 0.05 eV per atom and volumes by 1.5% on average. Its competing phases and elements may have used any of our builds. Put on one zero, their energies agreed within 0.13 meV per atom in nine of ten, but about one magnetic run in fifty ended in another state."}, "notes": ["A learned potential took the relaxation's first steps, and DFT finished it. No distortion of lower symmetry was looked for, except any that an order of spins or orbitals brings, so the crystal may be unstable against one.", "The values with spin–orbit coupling rest on a further run, with no atom moved. All the others leave it out.", "The hull is built from a list of measured and predicted phases of these elements, in the same method. Most of those were relaxed by a learned potential and then loosely by DFT, which in a few left the potential's cell as it was.", "In our tests the cohesive energies of 22 transition metals missed by 0.4 eV per atom on average, and a compound carries its elements' errors in proportion.", "The states at the Fermi level are averaged over about 0.1 eV.", "The formation energy is relative to hcp Sc (ferromagnetic in r²SCAN, unlike the real metal; the moments lower that metal by about 40 meV per Sc atom), fcc Ir and hcp Zn."], "caution": "Some of these results are doubtful; see the notes after them.", "values": {"formation_energy_eV_per_atom": -0.781, "energy_above_hull_meV_per_atom": 7, "cohesive_energy_eV_per_atom": 4.94, "band_gap_eV": 0.0, "states_at_fermi_level_per_eV_per_atom": 0.39, "unenhanced_sommerfeld_coefficient_mJ_per_K2_per_mol_of_atoms": 0.92, "density_g_per_cm3": 8.26, "volume_Å3_per_atom": 17.46, "magnetic_order": "none", "formation_energy_with_spin_orbit_eV_per_atom": -0.773, "band_gap_with_spin_orbit_eV": 0.0, "states_at_fermi_level_with_spin_orbit_per_eV_per_atom": 0.39, "dimensions_of_bonding": 3, "is_polar": false, "nearest_neighbours_Å": {"Sc–Ir": 2.79, "Sc–Zn": 2.88}, "neighbours": {"Sc": "4 Ir at 2.79 Å, 4 Zn at 2.88 Å and 6 Sc (4 at 3.21, 1 at 3.25 and 1 at 3.53 Å)", "Ir": "8 Sc at 2.79 Å and 4 Ir at 3.21 Å", "Zn": "8 Sc at 2.88 Å and 4 Zn at 3.21 Å"}, "shortest_distances_of_other_pairs_Å": {"Ir–Zn": 3.39}, "lowest_mixture_of_other_formulas": [{"formula": "Sc4Ir3Zn", "space_group": "R-3m", "share_of_atoms": 0.571, "formation_energy_eV_per_atom": -0.968, "structure_is_by_analogy": true}, {"formula": "Sc6IrZn5", "space_group": "Cmmm", "share_of_atoms": 0.429, "formation_energy_eV_per_atom": -0.55, "structure_is_from": "Alexandria"}], "energy_above_that_mixture_meV_per_atom": 7}, "structure": {"cell": {"a": 3.21, "c": 6.779}, "sites": [["Sc", "2g", 0, 0, 0.2396], ["Ir", "1c", 0.5, 0.5, 0], ["Zn", "1d", 0.5, 0.5, 0.5]], "relaxed_in": "r²SCAN", "before_relaxation": {"source": "a calculated one from the Open Quantum Materials Database", "space_group": "P4/mmm", "cell": {"a": 3.223, "c": 6.816}, "sites": [["Sc", "2g", 0, 0, 0.2389], ["Ir", "1c", 0.5, 0.5, 0], ["Zn", "1d", 0.5, 0.5, 0.5]]}}, "notes_on_the_results": {"notes": ["Another structure of this formula, one from the Materials Project in space group Fm-3m, lies 2 meV per atom below the crystal, which counts as a tie, and has nearly the same volume.", "No lower state came from starting with parallel or opposed spins. The first, coarse run had moments, which died in the relaxation."]}, "run_times": {"relaxation_and_ground_state": ["The learned potential PET-MAD, first guess at the structure, which DFT may not use (4 atoms): 15 s on 4 vCPUs (AMD EPYC).", "r²SCAN single point, 11 runs: from 5 s (4 atoms, 432 k-points, light settings) to 16 s (8 atoms, 216 k-points, spin-polarised, light settings) on 4 vCPUs (AMD EPYC), summing to 97 s.", "r²SCAN relaxation, 2 runs (4 atoms, 512 k-points, spin-polarised, 6 steps): 18 to 25 s each on 4 vCPUs (AMD EPYC).", "r²SCAN relaxation (4 atoms, 3,072 k-points, 5 steps): 9 s on 16 vCPUs (AMD EPYC).", "r²SCAN single point with band energies (4 atoms, 576 k-points, bands at 277 k-points): 7 s on 4 vCPUs (AMD EPYC).", "r²SCAN single point with density of states (4 atoms, 2,000 k-points): 9 s on 4 vCPUs (AMD EPYC).", "r²SCAN+SOC single point with density of states (4 atoms, 2,000 k-points): 14 s on 16 vCPUs (AMD EPYC).", "Together these used 18 vCPU-minutes."]}}